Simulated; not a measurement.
{"formula": "TlSr2CaCu2O7", "space_group": "P4/mmm", "property": "orbital make-up of the electronic states", "method": {"name": "r²SCAN, with Löwdin's projections of the states", "program": "our DFT code", "known_error": "In our tests on 61 crystals, our DFT code and VASP agreed within 0.05 eV on a centre and 1 point on a share nine times in ten, but another choice of orbitals often changes a share by 10 to 60% of itself, and typically moves a centre by 0.1 eV, or by 0.3 for an early metal's d and 0.7 for a metal's p."}, "notes": ["Our DFT code projects the states on free atoms' orbitals, made orthogonal by Löwdin's method, and our own script averages over energy, so counts and shares are approximate.", "A shell's centre is the mean energy of the middle 80% of its filled states, over all its element's atoms, and its marks are the means around their 10% and 90% points. Its count includes its share of the bonds, so a formally empty shell has one too.", "What a shell has below the lowest energy that is counted, as in the 2s bands of N, O and F, is left out, so its count can be short.", "Energies are from the Fermi level, and states are counted down to −12 eV, or −17 for Tl 6s. A shell may have gaps between its marks, so its centre is a mean and needn't be a level. Weight in a distant band can pull a mark far out, and the centre too.", "Densities of states are of both spins, and are converged to about 5%, except beside narrow peaks and in dips. Those at the Fermi level are averaged over about 0.1 eV, so beside a steep edge they take in its tail.", "The rest of the states lies in shells that aren't named, such as most elements' outer s, or in no orbital, as between the atoms. Most metals' empty p shells aren't projected on, so their neighbours' counts and shares take in part of that weight.", "The empty d shells of Sr and Ca are projected on for the shares, and not for the counts.", "The d shells of Sr and Ca are wide enough to take in part of the neighbours' states, so their weight at the Fermi level can be too high.", "These states are calculated without spin–orbit coupling, which would split Tl 6p.", "The remaining notes are on the crystal's structure and ground state.", "r²SCAN binds monovalent Cu in oxides too weakly against divalent Cu and the metal, by about 0.1 eV for each Cu atom in our test against measurement. So it makes Cu₂O unstable against CuO and Cu, though the real one is stable."], "caution": "The crystal's structure or ground state is in some doubt; see the notes after the results.", "values": {"filled_shells": {"Tl 6s": {"electrons_per_atom": 1.0, "centre_eV": -5.32, "lower_mark_eV": -5.9, "upper_mark_eV": -2.9}, "Tl 6p": {"electrons_per_atom": 0.8, "centre_eV": -2.6, "lower_mark_eV": -4.5, "upper_mark_eV": -1.1}, "Cu 3d": {"electrons_per_atom": 9.1, "centre_eV": -2.94, "lower_mark_eV": -5.2, "upper_mark_eV": -0.9}, "O 2p": {"electrons_per_atom": 5.2, "centre_eV": -2.44, "lower_mark_eV": -5.4, "upper_mark_eV": -0.7}}, "states_at_the_fermi_level_per_eV_per_atom": 0.15, "mean_states_per_eV_per_atom_in_ranges_from_the_fermi_level": {"−1.5 to 0 eV": 0.92, "−0.3 to 0 eV": 0.2, "0 to 0.3 eV": 0.15, "0 to 1.5 eV": 0.1}, "shares_at_the_fermi_level_percent": {"O 2p": 49, "Cu 3d": 40, "Sr 4d": 1, "the rest": 10}, "states_at_the_fermi_level_per_eV_per_atom_of_its_element": {"Tl 6s": 0.006, "Tl 6p": 0.006, "Sr 4d": 0.006, "Ca 3d": 0.004, "Cu 3d": 0.38, "O 2p": 0.13}}, "structure": {"cell": {"a": 3.734, "c": 12.139}, "sites": [["Tl", "1a", 0, 0, 0], ["Sr", "2h", 0.5, 0.5, 0.2091], ["Ca", "1d", 0.5, 0.5, 0.5], ["Cu", "2g", 0, 0, 0.3603], ["O", "1c", 0.5, 0.5, 0], ["O", "2g", 0, 0, 0.1715], ["O", "4i", 0, 0.5, 0.3716]], "relaxed_in": "r²SCAN", "starting_structure": "a calculated one from the Materials Project"}, "ground_state": {"method": "r²SCAN", "program": "our DFT code", "energy_above_hull_meV_per_atom": 8, "magnetic_order": "none"}, "notes_on_the_results": {"notes": ["Within 1.5 eV of the Fermi level the density of states, per eV and atom and averaged over about 0.1 eV, is highest (1.54) at −1.05 eV. It stays above half of that from −2.28 to −0.58 eV, which reaches beyond those 1.5 eV. Within 1.5 eV of the Fermi level it is lowest (0.067) at the upper end of that range.", "The remaining notes are on the crystal's structure and ground state.", "By the formula's charges, there are holes on its Cu or its anions, which r²SCAN may spread too far. So the real crystal may have moments or a gap, as most other salts with such holes do in our calculations."]}, "run_times": {"this_property": ["Our DFT code, r²SCAN single point with density of states, 2 runs (13 atoms, 300 k-points, 1,944-point k-mesh for the density of states): 16 to 28 s each on 16 vCPUs (AMD EPYC).", "Of these, the runs added for the analysis of the shells (methods run: r²SCAN) used 7.5 vCPU-minutes.", "Of these, the runs added for the analysis of the Fermi level (methods run: r²SCAN) used 4.3 vCPU-minutes.", "A calculation may also rest on runs that weren't added for it."]}}